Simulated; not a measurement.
{"step": "Ru(EtCp)2* → Ru(cyclo[C(CH2CH3)CCHCHCH])(EtCp)* + H*", "abbreviations": {"EtCp": "ethylcyclopentadienyl, C7H9"}, "face": "Ru(10-15)", "about": "Part of a network of reactions for the thermal atomic layer deposition of Ru on itself. The slab was cut from the crystal at rev-vdW-DF2's lattice (a = 2.711, c = 4.276 Å), and is 7.2 Å thick, with its lowest 50% of atoms held. It has narrow (0001) terraces, between steps of both close-packed sorts. In rev-vdW-DF2's tests of this slab with Cl, CO and an adatom, a finer k-mesh than the energies' moved an energy of adsorption by up to 0.01 eV (0.6%), a wider cell (where the site was the same) by 0.01 eV (0.6%), and more held layers by 0.13 eV (7.0%), where the percentages are of those energies' mean size.", "method": "Plane-wave PAW DFT in our DFT code. rev-vdW-DF2 made the structures and vibrations, from starts that learned potentials proposed, and r²SCAN+rVV10, optB88-vdW and RPBE are single points on those structures. optB88-vdW is close kin to rev-vdW-DF2, so their agreement shows little, and RPBE has no dispersion, so it binds large fragments too weakly. A star marks what is adsorbed. Each fragment is alone in its cell on a clean face, where a film that grows is crowded and rough. Energies are electronic, with no zero-point energy unless they say so. The slab is Ru100, with its lowest 50 atoms held, in a cell of 1.69 nm² by 25 Å, with a dipole correction. Its k-mesh is 2×2 shifted for structures and 2×2 shifted for energies, which are extrapolated from a Gaussian smearing of 0.2 eV. Each energy had a search for lower electronic states. rev-vdW-DF2's also tested for a magnet, and the other methods have spin only where it found one. Wavenumbers are with the slab held still, so by the reduced mass the stretch of a bond to one of its atoms is too low, by up to about half where that atom is much the lighter. Reactants and products are each at their lowest found, and apart, from runs that aren't among those timed here. For a metal complex that any cycle doses, a whole silane, H2, O2, O3 and N2O, that is only among the forms in which it lands from the gas. Free molecules and solids were relaxed in rev-vdW-DF2 too, in cells and meshes of their own, and each method has one cutoff for them and the slab. Atoms count as bonded within 1.22 times the sum of their covalent radii plus 0.1 Å, and hollows of different stacking aren't told apart.", "search": "The learned potential PET-MAD began 18 scans and 40 guesses with the bonds half made, and refined the lowest, which it also tried at 24 other places. Another learned potential climbed from 32 copies of the lowest tops. DFT tried 3 of the lowest paths, and a lower one may exist. Moves between sites and conformers are taken to be faster than the step. One calculator jumped between all these structures, which is the likely cause of any warning on its trajectory's energy.", "known_errors": ["Against 15 barriers of small molecules on Ru, Rh, Ir and NiAl, derived from measurements (three are those of functionals that match molecular beams, one of them RPBE), the mean absolute error was 0.41 eV (46% of the mean size) in rev-vdW-DF2, 0.50 (55%) in r²SCAN+rVV10, 0.35 (39%) in optB88-vdW and 0.16 (18%) in RPBE. On average rev-vdW-DF2 put the 7 from the gas 0.56 eV (77%) too low, the 5 splittings on the surface 0.29 eV (31%) too low and the 3 recombinations 0.28 eV (22%) too high. In rev-vdW-DF2, 29 differences between them of over 0.2 eV (0.87 on average) were 58% off, and 86% had the right sign. So rev-vdW-DF2 missed our pass mark (0.2 eV and 25%, with differences under 50% off and 85% right in sign). RPBE met it. Trends between faces are barely tested. No measured case had a halogen, a precursor or a large ligand, or was on Mo or a silicide.", "In all 26 whole reactions that were checked against tabulated enthalpies (of metal halides, carbonyls and RuO₄), all four methods put the way from the gaseous precursor to the film too far uphill, by a mean 1.6 to 1.9 eV a molecule (47% to 57% of the mean size). Their spread doesn't show this error, and how it's shared among the steps is unknown.", "A random 162 steps were searched again on PET-MAD alone, about three times as hard and from another seed. In rev-vdW-DF2 its top was over 0.1 eV lower (about 14% of a typical barrier) in 24, and that much higher in 11. Only 10 of the lower ones were converged saddles that lead to the products, and those were at most 0.5 eV lower.", "As a test of the program alone, VASP made r²SCAN+rVV10 single points on the same structures for 1099 steps of smaller fragments without spin. Its barriers differed from our DFT code's by a mean 0.004 eV (0.6% of their mean size), and by at most 0.03."], "outcome": "The top is a saddle that was converged on DFT's forces, with a negative curvature along its mode. DFT relaxations from its two sides gave the structures before and after it. Those could stop at 0.05 eV/Å, so either may be a shelf and no true minimum.", "top_above_the_reactants_eV": {"rev-vdW-DF2": 0.56, "r²SCAN+rVV10": 0.62, "optB88-vdW": 0.45, "RPBE": 0.01, "range": "0.61 eV, 149% of their mean size (0.17 eV without RPBE)"}, "top_above_the_free_molecule_eV": {"rev-vdW-DF2": -2.51, "r²SCAN+rVV10": -3.02, "optB88-vdW": -2.41, "RPBE": 0.31, "range": "3.33 eV, 161% of their mean size (0.61 eV without RPBE)", "signs": "differ, but only by RPBE's"}, "reaction_energy_eV": {"rev-vdW-DF2": -2.31, "r²SCAN+rVV10": -2.35, "optB88-vdW": -2.32, "RPBE": -2.36, "range": "0.05 eV, 2% of their mean size (0.04 eV without RPBE)", "signs": "agree"}, "rates": {"about": "By transition-state theory, at kT/h over the highest in free energy of the top and the two sides, with no tunnelling, diffusion or count of equivalent paths. Where two fragments meet, a constant is per site, and is to be multiplied by both coverages. The adsorbate's atoms vibrate harmonically on a rigid slab, with imaginary modes and those under 50 cm⁻¹ raised to that, which understates the entropy of what is loosely bound.", "°C": [200, 300, 400], "forward": {"rev-vdW-DF2_zero_point_change_to_the_top_eV": -0.04, "rev-vdW-DF2_prefactor_over_the_top_at_300_°C_per_s": "2.8e+12", "log10_rate_constant_per_s": {"rev-vdW-DF2": [6.9, 7.9, 8.6], "r²SCAN+rVV10": [6.3, 7.4, 8.2], "optB88-vdW": [8.1, 8.9, 9.4], "RPBE": [12.7, 12.7, 12.7], "range": [6.4, 5.3, 4.5], "range_without_RPBE": [1.8, 1.5, 1.2]}}, "backward": {"rev-vdW-DF2_zero_point_change_to_the_top_eV": 0.02, "rev-vdW-DF2_prefactor_over_the_top_at_300_°C_per_s": "1.0e+13", "log10_rate_constant_per_s": {"rev-vdW-DF2": [-17.8, -12.4, -8.7], "r²SCAN+rVV10": [-18.8, -13.3, -9.3], "optB88-vdW": [-16.7, -11.5, -7.8], "RPBE": [-12.5, -8.1, -4.9], "range": [6.3, 5.2, 4.4], "range_without_RPBE": [2.1, 1.8, 1.5]}}, "from_the_gas": {"about": "Of an ideal gas that is trapped at every collision, and then either leaves or takes this step, on 15 sites a nm².", "collisions_per_site_and_s_at_10_Pa": [4800.0, 4300.0, 4000.0], "log10_chance_per_collision": {"rev-vdW-DF2": [0.0, 0.0, 0.0], "r²SCAN+rVV10": [0.0, 0.0, 0.0], "optB88-vdW": [0.0, 0.0, 0.0], "RPBE": [-6.3, -6.0, -5.8], "range": [6.3, 6.0, 5.8], "range_without_RPBE": [0.0, 0.0, 0.0]}}}, "in_rev-vdW-DF2": {"apart": {"Ru(EtCp)2*": "Ru to 5 Ru; C to 1 Ru (×3); C to 2 Ru (×2); H to 1 Ru", "Ru(cyclo[C(CH2CH3)CCHCHCH])(EtCp)*": "Ru to 5 Ru; C to 1 Ru (×9)", "H*": "H to 2 Ru"}, "along_the_path": {"before": {"eV_against_the_top_on_the_structures_mesh": -0.02, "parting_C26–H27_Å": 1.25, "bonded": "Ru to 3 Ru; C to 1 Ru (×4); C to 2 Ru"}, "top": {"eV_against_the_top_on_the_structures_mesh": 0.0, "parting_C26–H27_Å": 1.42, "bonded": "Ru to 3 Ru; C to 1 Ru (×5); H to 1 Ru; C to 2 Ru"}, "after": {"eV_against_the_top_on_the_structures_mesh": -0.67, "parting_C26–H27_Å": 2.68, "bonded": "Ru to 3 Ru; C to 1 Ru (×4); H to 1 Ru; C to 2 Ru"}}, "at_the_top": {"bonds_to_the_slab_Å": {"Ru1–Ru(s)": [2.64, 2.69, 3.02], "C10–Ru(s)": [2.54], "C25–Ru(s)": [2.36], "C26–Ru(s)": [2.37], "H27–Ru(s)": [1.91], "C28–Ru(s)": [2.27, 2.31], "C30–Ru(s)": [2.25], "C32–Ru(s)": [2.27]}, "own_bonds_Å": {"C2–C6": 1.53, "Ru1–C9": 2.22, "C6–C9": 1.5, "Ru1–C10": 2.2, "C9–C10": 1.45, "Ru1–C12": 2.22, "C10–C12": 1.45, "Ru1–C14": 2.22, "C12–C14": 1.42, "Ru1–C16": 2.22, "C9–C16": 1.44, "C14–C16": 1.44, "C18–C22": 1.52, "C22–C25": 1.5, "Ru1–C26": 2.16, "C25–C26": 1.44, "Ru1–H27": 1.78, "C26–C28": 1.47, "C28–C30": 1.45, "C25–C32": 1.44, "C30–C32": 1.42}, "bader_charge_e": -0.26, "bader_charges_e": {"Ru1": 0.42, "C2": 0.02, "C6": 0.06, "C9": -0.07, "C10": -0.19, "C12": -0.09, "C14": -0.09, "C16": -0.1, "C18": 0.01, "C22": 0.05, "C25": -0.08, "C26": -0.22, "C28": -0.2, "C30": -0.1, "C32": -0.11}, "work_function_eV": {"clean": 4.87, "with_it": 3.81}, "d_band_centre_of_the_bonded_atoms_when_clean_eV": -1.43, "largest_move_of_a_slab_atom_Å": 0.23, "wavenumbers_cm-1": "440i 37 62 68 79 82 87 105 125 130 137 153 166 216 227 229 245 264 292 319 330 346 361 376 430 439 539 544 553 561 613 617 667 746 751 778 779 782 791 803 816 840 859 875 880 888 954 958 977 982 1007 1016 1038 1040 1046 1048 1048 1077 1149 1175 1204 1219 1231 1233 1255 1278 1301 1324 1328 1349 1352 1363 1368 1369 1382 1397 1401 1417 1430 1434 1443 1448 2692 2722 2774 2846 2898 2903 2930 2934 2966 2992 3009 3017 3103 3128 3136 3142 3147", "structure_Å": "Ru1 0.00 0.00 1.56; C2 -0.14 -3.60 3.35; H3 -0.40 -4.66 3.34; H4 0.26 -3.36 4.35; H5 0.67 -3.44 2.62; C6 -1.36 -2.75 3.01; H7 -1.79 -3.07 2.03; H8 -2.17 -2.95 3.74; C9 -1.14 -1.27 2.98; C10 -2.03 -0.31 2.35; H11 -3.00 -0.55 1.90; C12 -1.59 1.02 2.73; H13 -2.06 1.96 2.43; C14 -0.43 0.89 3.55; H15 0.14 1.71 3.98; C16 -0.16 -0.51 3.71; H17 0.64 -0.93 4.32; C18 4.43 -2.28 2.86; H19 4.30 -3.36 3.02; H20 4.83 -1.83 3.79; H21 5.24 -2.18 2.09; C22 3.12 -1.63 2.43; H23 2.70 -2.16 1.55; H24 2.37 -1.77 3.22; C25 3.19 -0.16 2.14; C26 2.06 0.63 1.72; H27 1.49 -0.01 0.59; C28 2.51 2.03 1.76; H29 1.78 2.88 1.86; C30 3.88 2.06 2.24; H31 4.45 2.95 2.46; C32 4.30 0.71 2.43; H33 5.27 0.41 2.81; Ru(s) -0.75 1.65 -0.85; Ru(s) 0.55 -0.70 -0.93; Ru(s) -1.98 -0.56 -0.17; Ru(s) 3.86 1.04 0.23; Ru(s) 2.51 3.53 0.00"}}, "notes": ["Whatever has over nine atoms other than H is in a wider cell than the rest. Each energy is taken against its own cell's clean slab.", "In RPBE the reactant lies above the free molecule at this structure, so that method's rates here mean little."], "doubts": ["Some of these results are doubtful; see the notes after them."], "notes_on_the_results": {"doubts": ["Ru(EtCp)2* has a ring that lies on the slab, and holds its Ru by only one carbon, so it's well on the way to splitting.", "Ru(cyclo[C(CH2CH3)CCHCHCH])(EtCp)* has a ring that lies on the slab, and holds its Ru by only one carbon, so it's well on the way to splitting."]}, "run_times": ["a search for a fragment's poses with the learned potential PET-MAD (133 atoms): 1,521 s on 16 vCPUs (AMD EPYC).", "a search for a step's saddles with the learned potential PET-MAD (133 atoms): 2,207 s on 16 vCPUs (AMD EPYC).", "rev-vdW-DF2 search for a saddle and its ends in our DFT code, with the learned potential PET-MAD choosing the steps (133 atoms): 2,499 s on 16 vCPUs (AMD EPYC).", "rev-vdW-DF2 relaxation of a slab in our DFT code (100 atoms): 60 s on 16 vCPUs (AMD EPYC).", "rev-vdW-DF2 single point on a slab in our DFT code, with a search for lower electronic states, 3 runs (100 to 133 atoms): 44 to 722 s each on 16 vCPUs (AMD EPYC).", "r²SCAN+rVV10 single point on a slab in our DFT code, with a search for lower electronic states, 2 runs (100 to 133 atoms): 226 to 305 s each on 16 vCPUs (AMD EPYC).", "optB88-vdW single point on a slab in our DFT code, with a search for lower electronic states, 2 runs (100 to 133 atoms): 54 to 98 s each on 16 vCPUs (AMD EPYC).", "RPBE single point on a slab in our DFT code, with a search for lower electronic states, 2 runs (100 to 133 atoms): 59 to 69 s each on 16 vCPUs (AMD EPYC, Intel Xeon).", "searches for saddles and their ends with a learned potential, and not DFT (133 atoms): 34 s on one shared H100.", "rev-vdW-DF2 force constants of an adsorbate by finite differences in our DFT code, 6 runs (133 atoms): 1,499 to 4,075 s each on 16 vCPUs (AMD EPYC, Intel Xeon)."]}